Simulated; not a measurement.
{"formula": "Y8AgGe5", "space_group": "I-4", "property": "electric field gradients and quadrupole couplings", "method": {"name": "r²SCAN", "program": "dft", "known_error": "In our tests on 74 crystals, 83 quadrupole couplings of various elements lay typically 10% from the measured ones, and within 25% four times in five, though small ones can be far off."}, "notes": ["The gradients are for atoms at rest. Vzz is the tensor's principal value of largest size. A coupling is the size of eQVzz/h, for the isotope's tabulated quadrupole moment Q (Stone, IAEA, INDC(NDS)-0833, 2021). A site's number counts its element's sites in the structure's order."], "caution": "Some of these results are doubtful; see the notes after them.", "values": {"sites": {"Y1": {"Vzz_1e21_V_per_m2": 3.98, "asymmetry": 0.57}, "Y2": {"Vzz_1e21_V_per_m2": -1.79, "asymmetry": 0.56}, "Ag": {"Vzz_1e21_V_per_m2": -15.5, "asymmetry": 0.0}, "Ge1": {"Vzz_1e21_V_per_m2": 6.3, "asymmetry": 0.0, "Vzz_axis": "along c", "isotope": "73Ge", "quadrupole_coupling_size_MHz": 29.8, "highest_NQR_line_MHz": 4.97}, "Ge2": {"Vzz_1e21_V_per_m2": 5.97, "asymmetry": 0.52, "Vzz_axis": "at 76° to its shortest bond (to Y)", "isotope": "73Ge", "quadrupole_coupling_size_MHz": 28.3, "highest_NQR_line_MHz": 4.61}}}, "structure": {"cell": {"a": 8.84, "c": 8.922}, "sites": [["Y", "8g", 0.0659, 0.3202, 0.9415], ["Y", "8g", 0.0689, 0.1881, 0.3158], ["Ag", "2a", 0, 0, 0], ["Ge", "2c", 0, 0.5, 0.25], ["Ge", "8g", 0.1292, 0.2508, 0.6273]], "relaxed_in": "r²SCAN", "starting_structure": "a guess, made by putting other elements into a known structure and scaling its cell"}, "ground_state": {"method": "r²SCAN", "program": "dft", "energy_above_hull_meV_per_atom": 53, "magnetic_order": "none"}, "notes_on_the_results": {"notes": ["By Löwdin's projections, Ge1's p orbital along the axis of Vzz holds 1.11 electrons, and the two across it 1.15 each on average; Ge2's p orbital along the axis of Vzz holds 1.10 electrons, and the two across it 1.15 each on average. These counts move charge from anions to cations, so they compare only between sites with like neighbours, and to about 0.03 electron. In our tests an imbalance of under 0.2 electron followed the gradient poorly.", "At Y1, Y2 and Ag, a coarser mesh of k-points may change the gradient by up to a quarter, or by 0.04 × 10²¹ V/m² where it is small."]}, "run_times": {"this_property": ["r²SCAN single point with electric field gradients, 2 runs (14 atoms): 15 s (500 k-points) and 15 s (256 k-points) on 16 vCPUs (AMD EPYC).", "r²SCAN single point (14 atoms, 256 k-points): 13 s on 16 vCPUs (AMD EPYC).", "Together these used 11 vCPU-minutes."]}}